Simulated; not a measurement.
{"formula": "Hf2Co21B6", "space_group": "Fm-3m", "property": "orbital make-up of the electronic states", "method": {"name": "r²SCAN, with Löwdin's projections of the states", "program": "our DFT code", "known_error": "In our tests on 61 crystals, our DFT code and VASP agreed within 0.05 eV on a centre and 1 point on a share nine times in ten, but another choice of orbitals often changes a share by 10 to 60% of itself, and typically moves a centre by 0.1 eV, or by 0.3 for an early metal's d and 0.7 for a metal's p."}, "notes": ["Our DFT code projects the states on free atoms' orbitals, made orthogonal by Löwdin's method, and our own script averages over energy, so counts and shares are approximate.", "A shell's centre is the mean energy of the middle 80% of its filled states, over all its element's atoms, and its marks are the means around their 10% and 90% points. Its count includes its share of the bonds, so a formally empty shell has one too.", "Energies are from the Fermi level, and states are counted down to −12 eV, or −17 for Hf 5d and B 2p. A shell may have gaps between its marks, so its centre is a mean and needn't be a level. Weight in a distant band can pull a mark far out, and the centre too.", "Densities of states are of both spins, and are converged to about 5%, except beside narrow peaks and in dips. Those at the Fermi level are averaged over about 0.1 eV, so beside a steep edge they take in its tail.", "The rest of the states lies in shells that aren't named, such as most elements' outer s, or in no orbital, as between the atoms. Most metals' empty p shells aren't projected on, so their neighbours' counts and shares take in part of that weight.", "These states are calculated without spin–orbit coupling, which would split Hf 5d.", "The remaining notes are on the crystal's structure and ground state.", "r²SCAN puts the magnetic metals Cr, Fe and Co too low in energy beside many of their compounds, so one that has been made can seem unstable, most of all where that element is among its competing phases.", "r²SCAN can give a metal moments that are too large, or that the real one lacks, and can choose the wrong order."], "structure": {"cell": {"a": 10.525}, "sites": [["Hf", "8c", 0.25, 0.25, 0.25], ["Co", "4a", 0, 0, 0], ["Co", "32f", 0.3863, 0.3863, 0.3863], ["Co", "48h", 0, 0.1718, 0.1718], ["B", "24e", 0.2704, 0, 0]], "relaxed_in": "r²SCAN", "starting_structure": "a calculated one from the Materials Project"}, "values": {"filled_shells": {"Hf 5d": {"electrons_per_atom": 3.2, "centre_eV": -3.02, "lower_mark_eV": -5.6, "upper_mark_eV": -1.0}, "Co 3d": {"electrons_per_atom": 7.8, "centre_eV": -2.57, "lower_mark_eV": -4.8, "upper_mark_eV": -0.7}, "B 2p": {"electrons_per_atom": 2.9, "centre_eV": -4.6, "lower_mark_eV": -6.7, "upper_mark_eV": -1.7}}, "states_at_the_fermi_level_per_eV_per_atom": 0.95, "mean_states_per_eV_per_atom_in_ranges_from_the_fermi_level": {"−1.5 to 0 eV": 0.98, "−0.3 to 0 eV": 0.78, "0 to 0.3 eV": 0.81, "0 to 1.5 eV": 0.7}, "shares_at_the_fermi_level_percent": {"Co 3d": 86, "B 2p": 4, "Hf 5d": 2, "the rest": 7}, "states_at_the_fermi_level_per_eV_per_atom_of_its_element": {"Hf 5d": 0.29, "Co 3d": 1.12, "B 2p": 0.2}}, "ground_state": {"method": "r²SCAN", "program": "our DFT code", "energy_above_hull_meV_per_atom": 44, "magnetic_order": "ferromagnetic"}, "notes_on_the_results": {"notes": ["Within 1.5 eV of the Fermi level the density of states, per eV and atom and averaged over about 0.1 eV, is highest (1.66) at the lower end of that range. Within 1.5 eV of the Fermi level it is lowest (0.55) at +0.35 eV."]}, "run_times": {"this_property": ["Our DFT code, r²SCAN single point with density of states (29 atoms, 6×6×6 k-mesh, 11×11×11 k-mesh for the density of states, spin-polarised): 6.0 min on 16 vCPUs (AMD EPYC)."]}}